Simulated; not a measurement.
{"formula": "RbPbCl3", "space_group": "Pm-3m", "property": "surface energy and band edges", "of": {"face": "(1 1 0)", "termination": "half a plane of Cl, with RbPbCl at 1.98 Å beneath it as cut"}, "method": {"name": "r²SCAN+rVV10 on a slab", "program": "dft"}, "notes": ["The cut leaves half of one plane on each side, and a face that ends in a whole plane can have very different values.", "The cut breaks 13.5 Rb–Cl (3.97 Å) and 4.5 Pb–Cl (2.81 Å) bonds per nm², for the two new faces together.", "The slab is bare and stoichiometric. A learned potential (PET-OMat) chose its cut and starting positions, from which r²SCAN+rVV10 relaxed it, with its middle held.", "The values leave out spin–orbit coupling.", "The remaining notes are on the crystal's structure and ground state.", "Without spin–orbit coupling, the gap in r²SCAN+rVV10 of a halide of Tl or Pb is typically about 10% too narrow.", "With spin–orbit coupling a gap in r²SCAN+rVV10 is usually too narrow, so it needn't be nearer the real one than the gap without."], "caution": "Some of these results are doubtful; see the notes after them.", "structure": {"cell": {"a": 5.612}, "sites": [["Rb", "1a", 0, 0, 0], ["Pb", "1b", 0.5, 0.5, 0.5], ["Cl", "3c", 0, 0.5, 0.5]], "relaxed_in": "r²SCAN+rVV10", "starting_structure": "a calculated one from the Materials Cloud three-dimensional crystals database, as copied in the data set Massive Atomic Diversity", "slab": {"atoms": 20, "thickness_A": 15.9, "surface_cell": {"a": 5.61, "b": 7.94, "gamma": 90.0}}}, "values": {"surface_energy_J_per_m2": null, "ionisation_energy_eV": null, "electron_affinity_eV": null}, "ground_state": {"method": "r²SCAN+rVV10", "program": "dft", "energy_above_hull_meV_per_atom": 91, "magnetic_order": "none"}, "notes_on_the_results": {"notes": ["More than 3.5 Å below the face, neighbouring atoms move 0.8 Å against each other as the slab relaxes, so it may no longer be a piece of this crystal. So its figures are unreliable, and none is given as a value.", "The remaining notes are on the crystal's structure and ground state.", "Another structure of this formula, one built by analogy with a form of RbPbI₃, in space group Pnma, lies 72 meV per atom below the crystal."], "on_the_method": {"known_error": "None applies, since it gives no value."}}, "run_times": {"this_property": ["The learned potential PET-OMat, first guess at the structure, which DFT may not use (5 atoms): 11 s on 4 vCPUs (AMD EPYC).", "The learned potential PET-OMat, screening and relaxations of candidate slabs, 3 runs (at most 128 atoms): from 2.0 min (1 face) to 4.4 min (7 faces) on 16 vCPUs (AMD EPYC), summing to 8.6 min.", "r²SCAN+rVV10 relaxation in a fixed cell, 6 runs (cell with vacuum): from 17 s (20 atoms, 9 k-points, 7 steps) to 1.9 min (60 atoms, 4 k-points, 10 steps) on 16 vCPUs, summing to 4.9 min.", "r²SCAN+rVV10 relaxation in a fixed cell (15 atoms, 9 k-points, cell with vacuum, 7 steps): 40 s on 4 vCPUs (Intel Xeon).", "r²SCAN+rVV10 single point, 10 runs: from 8 s (5 atoms, 80 k-points) to 50 s (20 atoms, 12 k-points, cell with vacuum) on 4 vCPUs (Intel Xeon), summing to 3.8 min.", "r²SCAN+rVV10 single point, 5 runs (cell with vacuum): from 17 s (40 atoms, 8 k-points) to 44 s (60 atoms, 4 k-points) on 16 vCPUs, summing to 2.6 min.", "r²SCAN+rVV10 single point with band energies, 2 runs (cell with vacuum): 21 s (20 atoms, 16 k-points, bands at 17 k-points) and 69 s (40 atoms, 8 k-points, bands at 18 k-points) on 16 vCPUs (Intel Xeon).", "r²SCAN+rVV10 single point with band energies (5 atoms, 54 k-points, bands at 1 k-point): 8 s on 4 vCPUs (Intel Xeon).", "HSE06 single point (5 atoms, 54 k-points): 7 s on 16 vCPUs (AMD EPYC).", "HSE06 single point (15 atoms, 9 k-points, cell with vacuum): 16 s on 16 vCPUs (AMD EPYC).", "Together these used 5.1 vCPU-hours.", "These runs were for 5 cuts of its faces together."]}}